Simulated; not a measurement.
{"formula": "Cs2KP", "space_group": "P6_3/mmc", "property": "relaxed structure and formation energy", "method": {"name": "r²SCAN+rVV10", "program": "dft"}, "notes": ["A learned potential took the relaxation's first steps, and DFT finished it. No distortion of lower symmetry was looked for, except any that an order of spins or orbitals brings, so the crystal may be unstable against one.", "The hull is built from a list of measured and predicted phases of these elements, in the same method. Most of those were relaxed by a learned potential and then loosely by DFT, which in a few left the potential's cell as it was.", "The formation energy is relative to bcc Cs, bcc K and black P (measured enthalpies usually start from red P or else from white P, which lies higher).", "Our list of phases has no other structure of this formula, so none was compared."], "caution": "Some of these results are doubtful; see the notes after them.", "structure": {"cell": {"a": 5.756, "c": 11.297}, "sites": [["Cs", "4f", "1/3", "2/3", 0.5846], ["K", "2b", 0, 0, 0.25], ["P", "2c", "1/3", "2/3", 0.25]], "relaxed_in": "r²SCAN+rVV10", "before_relaxation": {"source": "a calculated one from the Alexandria database", "space_group": "P6_3/mmc", "cell": {"a": 5.871, "c": 11.601}, "sites": [["Cs", "4f", "1/3", "2/3", 0.585], ["K", "2b", 0, 0, 0.25], ["P", "2c", "1/3", "2/3", 0.25]]}}, "values": {"formation_energy_eV_per_atom": -0.365, "energy_above_hull_meV_per_atom": 0, "cohesive_energy_eV_per_atom": 1.87, "band_gap_eV": 0.46, "gap_is_direct": false, "least_direct_gap_eV": 0.67, "density_g_per_cm3": 3.44, "volume_Å3_per_atom": 40.52, "magnetic_order": "none", "dimensions_of_bonding": 3, "is_polar": false, "nearest_neighbours_Å": {"K–P": 3.32, "Cs–Cs": 3.74}, "neighbours": {"Cs": "4 Cs (1 at 3.74 and 3 at 3.83 Å), 4 P (1 at 3.78 and 3 at 3.81 Å) and 3 K at 3.81 Å [CsP₄ tetrahedron, angles 98 to 119°]", "K": "3 P at 3.32 Å and 6 Cs at 3.81 Å", "P": "3 K at 3.32 Å and 8 Cs (2 at 3.78 and 6 at 3.81 Å)"}, "lowest_mixture_of_other_formulas": [{"formula": "Cs3P", "space_group": "P6_3cm", "share_of_atoms": 0.5, "formation_energy_eV_per_atom": -0.35, "structure_is_by_analogy": true}, {"formula": "CsK2P", "space_group": "Fm-3m", "share_of_atoms": 0.5, "formation_energy_eV_per_atom": -0.361, "structure_is_by_analogy": true}], "energy_above_that_mixture_meV_per_atom": -9}, "notes_on_the_results": {"notes": ["With a gap as narrow as this crystal's, r²SCAN+rVV10 can put the wrong valley lowest, as it does in Ge.", "The relaxed crystal is itself among the listed phases, one built by analogy with a form of Cs₂KAs.", "No moments survive from a start with parallel spins.", "The band gap is indirect, from M to Γ. The least direct gap lies at Γ.", "In r²SCAN+rVV10, a gap as narrow as this crystal's is often half the real one, or less."], "on_the_method": {"known_error": "On compounds with a large volume per atom in our tests, it missed measured formation enthalpies by 0.06 eV per atom and volumes by 1.7% on average. Its competing phases and elements may have used any of our builds. Put on one zero, their energies agreed within 0.13 meV per atom in nine of ten, but about one magnetic run in fifty ended in another state."}}, "run_times": {"relaxation_and_ground_state": ["The learned potential PET-MAD, first guess at the structure, which DFT may not use (8 atoms): 14 s on 4 vCPUs (Intel Xeon).", "r²SCAN+rVV10 single point (8 atoms, 32 k-points, spin-polarised): 8 s on 4 vCPUs (AMD EPYC).", "r²SCAN+rVV10 relaxation (8 atoms, 75 k-points, 5 steps): 11 s on 4 vCPUs (Intel Xeon).", "r²SCAN+rVV10 relaxation (8 atoms, 196 k-points, 2 steps): 7 s on 16 vCPUs (AMD EPYC).", "r²SCAN+rVV10 single point with band energies (8 atoms, 108 k-points, bands at 61 k-points): 8 s on 16 vCPUs (AMD EPYC).", "r²SCAN+rVV10 single point with band energies (8 atoms, 108 k-points, bands at 8 k-points): 6 s on 4 vCPUs (AMD EPYC).", "Together these used 6.6 vCPU-minutes."]}}